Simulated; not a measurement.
{"formula": "Y2PCl2", "space_group": "P-3m1", "property": "orbital make-up of the electronic states", "method": {"name": "r²SCAN+rVV10, with Löwdin's projections of the states", "program": "our DFT code", "known_error": "In our tests on 61 crystals, our DFT code and VASP agreed within 0.05 eV on a centre and 1 point on a share nine times in ten, but another choice of orbitals often changes a share by 10 to 60% of itself, and typically moves a centre by 0.1 eV, or by 0.3 for an early metal's d and 0.7 for a metal's p."}, "notes": ["Our DFT code projects the states on free atoms' orbitals, made orthogonal by Löwdin's method, and our own script averages over energy, so counts and shares are approximate.", "A shell's centre is the mean energy of the middle 80% of its filled states, over all its element's atoms, and its marks are the means around their 10% and 90% points. Its count includes its share of the bonds, so a formally empty shell has one too.", "Energies are from the Fermi level, and states are counted down to −17 eV. A shell may have gaps between its marks, so its centre is a mean and needn't be a level. Weight in a distant band can pull a mark far out, and the centre too.", "Densities of states are of both spins, and are converged to about 5%, except beside narrow peaks and in dips. Those at the Fermi level are averaged over about 0.1 eV, so beside a steep edge they take in its tail.", "The rest of the states lies in shells that aren't named, such as most elements' outer s, or in no orbital, as between the atoms. Most metals' empty p shells aren't projected on, so their neighbours' counts and shares take in part of that weight.", "The d shell of Y is wide enough to take in part of the neighbours' states, so its weight in the filled states and at the Fermi level can be too high."], "structure": {"cell": {"a": 3.932, "c": 9.236}, "sites": [["Y", "2d", "1/3", "2/3", 0.1669], ["P", "1a", 0, 0, 0], ["Cl", "2d", "1/3", "2/3", 0.6572]], "relaxed_in": "r²SCAN+rVV10", "starting_structure": "a calculated one from the Alexandria database"}, "values": {"filled_shells": {"Y 4d": {"electrons_per_atom": 1.9, "centre_eV": -3.84, "lower_mark_eV": null, "upper_mark_eV": -0.4}, "P 3p": {"electrons_per_atom": 3.9, "centre_eV": -3.53, "lower_mark_eV": -4.7, "upper_mark_eV": -2.8}, "Cl 3p": {"electrons_per_atom": 5.4, "centre_eV": -5.84, "lower_mark_eV": -6.5, "upper_mark_eV": -5.0}}, "states_at_the_fermi_level_per_eV_per_atom": 0.24, "mean_states_per_eV_per_atom_in_ranges_from_the_fermi_level": {"−1.5 to 0 eV": 0.13, "−0.3 to 0 eV": 0.24, "0 to 0.3 eV": 0.29, "0 to 1.5 eV": 0.31}, "shares_at_the_fermi_level_percent": {"Y 4d": 84, "Cl 3p": 6, "P 3p": 4, "the rest": 5}, "states_at_the_fermi_level_per_eV_per_atom_of_its_element": {"Y 4d": 0.51, "P 3p": 0.051, "Cl 3p": 0.037}}, "ground_state": {"method": "r²SCAN+rVV10", "program": "our DFT code", "energy_above_hull_meV_per_atom": 0, "magnetic_order": "none"}, "notes_on_the_results": {"notes": ["Part of Y 4d lies far down, among the s bands, which pull its lower mark down to −8.4 eV, so that isn't given as a value.", "Within 1.5 eV of the Fermi level the density of states, per eV and atom and averaged over about 0.1 eV, is highest (0.44) at +0.75 eV. Unaveraged, it is under 0.002, as in a gap or a very light band, from about −2.46 to −1.06 eV."]}, "run_times": {"this_property": ["Our DFT code, r²SCAN+rVV10 single point with density of states (5 atoms, 400 k-points, 2,527-point k-mesh for the density of states): 16 s on 16 vCPUs (Intel Xeon)."]}}